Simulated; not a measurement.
{"formula": "Hf2GeSi", "space_group": "Amm2", "property": "relaxed structure and formation energy", "method": {"name": "r²SCAN", "program": "dft", "known_error": "On alloys and other crystals with few anions or none in our tests, it missed measured formation enthalpies by 0.05 eV per atom and volumes by 1.5% on average. Its competing phases and elements may have used any of our builds. Put on one zero, their energies agreed within 0.13 meV per atom in nine of ten, but about one magnetic run in fifty ended in another state."}, "notes": ["A learned potential took the relaxation's first steps, and DFT finished it. No distortion of lower symmetry was looked for, except any that an order of spins or orbitals brings, so the crystal may be unstable against one.", "The values with spin–orbit coupling rest on a further run, with no atom moved. All the others leave it out.", "The hull is built from a list of measured and predicted phases of these elements, in the same method. Most of those were relaxed by a learned potential and then loosely by DFT, which in a few left the potential's cell as it was.", "In our tests the cohesive energies of 22 transition metals missed by 0.4 eV per atom on average, and a compound carries its elements' errors in proportion.", "The states at the Fermi level are averaged over about 0.1 eV.", "A label such as Hf1 counts that element's sites, in the structure's order.", "The formation energy is relative to hcp Hf, diamond Ge and diamond Si."], "structure": {"cell": {"a": 3.775, "b": 3.73, "c": 9.91}, "sites": [["Hf", "2a", 0, 0, 0], ["Hf", "2b", 0.5, 0, 0.2906], ["Ge", "2a", 0, 0, 0.7267], ["Si", "2b", 0.5, 0, 0.5596]], "relaxed_in": "r²SCAN", "before_relaxation": {"source": "a calculated one from the Alexandria database", "space_group": "Amm2", "cell": {"a": 3.802, "b": 3.752, "c": 9.953}, "sites": [["Hf", "2a", 0, 0, 0], ["Hf", "2b", 0.5, 0, 0.2898], ["Ge", "2a", 0, 0, 0.7268], ["Si", "2b", 0.5, 0, 0.5583]]}}, "values": {"formation_energy_eV_per_atom": -0.75, "energy_above_hull_meV_per_atom": 27, "cohesive_energy_eV_per_atom": 6.07, "band_gap_eV": 0.0, "states_at_fermi_level_per_eV_per_atom": 0.22, "unenhanced_sommerfeld_coefficient_mJ_per_K2_per_mol_of_atoms": 0.51, "density_g_per_cm3": 10.9, "volume_Å3_per_atom": 17.44, "magnetic_order": "none", "formation_energy_with_spin_orbit_eV_per_atom": -0.754, "band_gap_with_spin_orbit_eV": 0.0, "states_at_fermi_level_with_spin_orbit_per_eV_per_atom": 0.19, "dimensions_of_bonding": 3, "is_polar": true, "nearest_neighbours_Å": {"Ge–Si": 2.51, "Hf–Si": 2.67, "Hf–Ge": 2.71}, "neighbours": {"Hf1": "3 Ge (1 at 2.71 and 2 at 2.92 Å), 4 Si at 2.72 Å and 6 Hf (4 at 3.37 and 2 at 3.44 Å)", "Hf2": "3 Si (1 at 2.67 and 2 at 2.95 Å), 4 Ge at 2.73 Å and 6 Hf (4 at 3.37 and 2 at 3.44 Å)", "Ge": "2 Si at 2.51 Å and 7 Hf (1 at 2.71, 4 at 2.73 and 2 at 2.92 Å)", "Si": "2 Ge at 2.51 Å and 7 Hf (1 at 2.67, 4 at 2.72 and 2 at 2.95 Å)"}, "shortest_distances_of_other_pairs_Å": {"Ge–Ge": 3.73, "Si–Si": 3.73}, "lowest_mixture_of_other_formulas": [{"formula": "HfSi", "space_group": "Pnma", "share_of_atoms": 0.5, "formation_energy_eV_per_atom": -0.857, "structure_is_from": "the Materials Project"}, {"formula": "Hf5Ge4", "space_group": "Pnma", "share_of_atoms": 0.375, "formation_energy_eV_per_atom": -0.763, "structure_is_from": "the Materials Project"}, {"formula": "HfGe2", "space_group": "Cmcm", "share_of_atoms": 0.125, "formation_energy_eV_per_atom": -0.479, "structure_is_from": "the Materials Project"}], "energy_above_that_mixture_meV_per_atom": 25}, "notes_on_the_results": {"notes": ["The crystal lies 27 meV per atom above another structure of this formula, one built by analogy with a form of Ce₂GeSi, in space group P2_1/m. That structure has a formation energy of −0.776 eV per atom and 17.5 Å³ per atom, and is listed with 8 atoms in its primitive cell. On its own mesh of k-points, that structure's gap is zero in r²SCAN.", "No lower state came from starting with parallel spins.", "Its electrons could fill whole bands, but these overlap the next by at least 1.09 eV."]}, "run_times": {"relaxation_and_ground_state": ["The learned potential PET-MAD, first guess at the structure, which DFT may not use (4 atoms): 15 s on 4 vCPUs (AMD EPYC).", "r²SCAN single point, 4 runs (4 atoms): from 11 s (144 k-points, spin-polarised) to 13 s (480 k-points, light settings) on 4 vCPUs (Intel Xeon), summing to 46 s.", "r²SCAN relaxation (4 atoms, 560 k-points, 5 steps): 17 s on 4 vCPUs (Intel Xeon).", "r²SCAN relaxation (4 atoms, 3,240 k-points, 5 steps): 30 s on 16 vCPUs (Intel Xeon).", "r²SCAN single point with band energies (4 atoms, 672 k-points, bands at 491 k-points): 34 s on 4 vCPUs (Intel Xeon).", "r²SCAN single point with density of states (4 atoms, 1,944 k-points): 49 s on 4 vCPUs (Intel Xeon).", "r²SCAN+SOC single point with density of states (4 atoms, 1,944 k-points): 37 s on 16 vCPUs (Intel Xeon).", "Together these used 29 vCPU-minutes."]}}